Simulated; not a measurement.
{"material": "amorphous Si₆₄Zn₂₄Ti₁₂ oxide", "nominal_atomic_percent": {"O": 63.77, "Si": 23.19, "Ti": 4.35, "Zn": 8.7}, "how_its_cells_were_made": "The learned potential PET-MAD-S 1.6 cooled 6 melts of about 99 atoms (starting temperature 3700 to 4300 K) at 82 to 94 K/ps, with its pressure corrected to DFT's, to 45% of their starting temperature, and then to 300 K in a few ps. VASP, in r²SCAN+rVV10 without spin, then relaxed each glass's atoms and volume at 0 K. Springs kept the hot anions from pairing. So fast a quench leaves more disorder than a real glass has, and the composition may really crystallise or unmix.", "cell": "Number 6 of 6. One cell's values scatter about the glass's.", "atoms_in_the_cell": {"O": 63, "Si": 23, "Ti": 4, "Zn": 9}, "structure": {"method": "A learned potential's quench, last relaxed in r²SCAN+rVV10 by our DFT code.", "cubic_cell_side_angstrom": 11.481, "positions_angstrom": {"O": [[2.41, 7.98, 8.35], [2.47, 6.63, 1.57], [9.97, 8.56, 3.38], [3.5, 4.78, 10.56], [5.88, 1.01, 4.61], [3.05, 2.37, 0.91], [6.66, 7.14, 8.13], [3.71, 8.15, 11.0], [2.95, 10.18, 0.86], [4.03, 11.0, 3.49], [8.94, 8.98, 7.9], [10.13, 8.89, 0.74], [9.46, 10.28, 10.07], [10.51, 4.0, 8.36], [1.58, 0.27, 4.12], [11.09, 4.63, 5.68], [6.69, 10.71, 2.89], [3.82, 1.39, 6.18], [2.58, 0.18, 7.98], [9.94, 0.03, 0.88], [4.09, 2.84, 3.93], [4.69, 9.3, 8.16], [5.72, 3.18, 6.08], [3.72, 2.52, 8.67], [8.26, 3.94, 6.52], [10.4, 2.61, 1.08], [10.69, 0.99, 3.24], [8.59, 6.35, 3.67], [8.75, 0.15, 7.87], [2.97, 9.38, 6.13], [11.31, 6.89, 1.73], [0.9, 4.47, 1.39], [0.85, 2.88, 4.04], [6.12, 6.17, 11.33], [0.83, 2.87, 10.92], [5.42, 9.2, 1.17], [1.01, 5.52, 3.68], [0.85, 9.26, 2.22], [5.39, 1.36, 2.06], [10.46, 4.87, 11.09], [9.15, 7.2, 9.88], [0.13, 0.89, 8.74], [1.08, 10.0, 9.4], [10.17, 4.18, 3.27], [2.16, 0.71, 10.44], [11.31, 1.32, 5.84], [7.78, 4.59, 1.26], [6.1, 3.62, 10.72], [7.77, 10.1, 0.55], [9.35, 6.55, 7.27], [4.79, 10.57, 10.47], [11.3, 7.9, 8.37], [0.9, 7.7, 10.67], [7.24, 3.99, 4.1], [7.54, 8.28, 2.39], [5.18, 4.35, 1.58], [7.89, 8.56, 5.03], [5.14, 5.03, 8.28], [0.91, 0.93, 1.26], [5.21, 0.4, 8.22], [4.32, 7.15, 6.81], [6.98, 10.12, 9.13], [6.35, 5.7, 6.01]], "Si": [[4.88, 2.15, 5.17], [0.38, 1.33, 4.36], [5.46, 0.2, 3.25], [4.24, 9.55, 0.12], [1.13, 8.38, 9.21], [1.82, 1.71, 0.14], [6.84, 9.57, 1.76], [11.28, 3.81, 0.42], [3.55, 8.51, 7.31], [9.74, 7.64, 8.42], [6.91, 4.2, 5.67], [8.52, 10.35, 8.74], [3.85, 1.18, 7.82], [0.05, 4.29, 4.17], [1.46, 0.05, 9.13], [6.36, 4.66, 0.46], [10.96, 8.48, 2.11], [9.33, 10.2, 0.19], [5.53, 6.24, 7.33], [1.15, 5.91, 2.11], [8.47, 7.97, 3.69], [5.41, 10.46, 8.98], [10.8, 1.14, 1.65]], "Ti": [[9.84, 4.74, 6.96], [4.61, 3.89, 9.6], [4.36, 2.81, 2.12], [8.46, 4.72, 2.97]], "Zn": [[10.71, 6.73, 11.08], [1.95, 8.41, 0.71], [7.7, 7.78, 6.63], [3.87, 6.34, 0.07], [3.0, 10.96, 5.21], [0.01, 2.71, 9.13], [10.3, 0.65, 7.14], [7.22, 6.83, 9.96], [2.18, 10.82, 2.5]]}}, "density": {"method": "The volume that VASP's r²SCAN+rVV10 gave after the learned potential's quench.", "known_error": "It was 4% from the measured density (root mean square) in 45 oxide glasses and dense films.", "g_per_cm3": 2.67}, "thermal_conductivity": {"method": "Calculated by the harmonic theory of Allen and Feldman, in r²SCAN+rVV10 without spin, by our plane-wave PAW DFT code. That relaxed the cell's atoms again at its volume, to 0.003 eV/Å, and found its force constants by perturbation theory, at 500 eV and Γ. They were interpolated to 4×4×4 wavevectors, with the long-ranged forces of the Born charges. A mode's diffusivity sums its couplings to the others by the heat flux, and we gave that sum's delta function a Gaussian's standard deviation of 1.4 meV, which is four spacings of the lower half of the modes. The modes have Bose–Einstein statistics, and the structure is frozen at every temperature. Anharmonicity, the long free paths of sound waves, any electrons' heat and a film's interfaces are left out.", "known_error": "It usually reads low, and it failed its check on films. For about 55 bulk oxide glasses at room temperature, it gave a median 0.8 of the measured value, and 0.65 to 1.1 for eight in ten. About a quarter of those were measured as diffusivities, which we multiplied by our own heat capacities. For 19 oxide and nitride films the median was 0.8 too, but that range was 0.5 to 1.6, and it predicted the changes between one laboratory's films no better than assuming none. In–Zn and In–Ga–Zn oxides read 0.45 to 0.75, and no oxide of Hf or Zr could be checked. Other temperatures are nearly unchecked, and the cold values can be much lower still, as Si₃N₄'s was at 100 K.", "at_300_k_w_per_m_k": 0.687, "along_x_y_and_z_at_300_k_w_per_m_k": [0.685, 0.716, 0.659], "by_temperature_w_per_m_k": {"100 K": 0.378, "150 K": 0.499, "200 K": 0.582, "250 K": 0.642, "300 K": 0.687, "400 K": 0.75, "500 K": 0.79, "600 K": 0.816}}, "dielectric_response": {"method": "Perturbation theory in r²SCAN+rVV10 by our DFT code, on a shifted 2×2×2 mesh, with the ions' part from the harmonic modes at Γ. One soft mode can dominate that part in a cell.", "known_error": "These weren't themselves checked against measurements. In 356 oxide cells both constants were a median 2% above those of a method in VASP, whose static constant erred by about 25% against measured oxides. That one was 1.6 to 1.8 times too high for five of nine films with much La or Zr, and only 0.4 to 0.6 of the four highest measured constants, those of Nb₂O₅, SrTa₂O₆, LaLuO₃ and a bismuth borate.", "electronic_dielectric_constant": 2.44, "static_dielectric_constant": 5.14, "mean_born_charges_e": {"O": -1.72, "Si": 3.3, "Ti": 3.55, "Zn": 2.0}}, "run_times": ["r²SCAN+rVV10 relaxation, perturbation theory with a field and Allen–Feldman sums in our DFT code (99 atoms): 512 s on 16 vCPUs (AMD EPYC)."]}